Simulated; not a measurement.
{"formula": "CuMnS2", "space_group": "Cm", "property": "plasma frequency and Fermi velocity", "method": {"name": "r²SCAN", "program": "The DFT code and BoltzTraP2 26.3.1", "known_error": "In our tests on 28 metals, its plasma frequencies missed the measured ones by 13% in the median and were mostly too high, most of all in the magnets Fe and FeSn, at 1.7 and 2.6 times the measured."}, "notes": ["BoltzTraP2 interpolated the bands from 1042 irreducible k-points. The sums over the Fermi surface are at 300 K, without spin–orbit coupling. The plasma frequency is Drude's, unscreened. All electrons are taken to have one mean free path λ, which isn't calculated. Correlations that make electrons heavier are left out.", "These are the figures of the magnetic order that is given, and can change much with that order.", "The remaining notes are on the crystal's structure and ground state.", "Another structure of this formula, one from OQMD in space group I-42d, lies 78 meV per atom below the crystal.", "Without a U, r²SCAN can turn an insulating sulfide or selenide with moments into a metal, as r²SCAN did GaV₄S₈ in our tests, though most such metals had no gap in HSE06 either.", "r²SCAN can give a metal moments that are too large, or that the real one lacks, and can choose the wrong order."], "values": {"plasma_frequency_eV": 1.62, "rms_fermi_velocity_1e5_m_per_s": 2.45, "resistivity_times_mean_free_path_1e-16_ohm_m2": 48.8, "lowest_plasma_frequency_eV": 0.59, "highest_plasma_frequency_eV": 2.27, "resistivity_times_mean_free_path_along_best_axis_1e-16_ohm_m2": 26.4, "resistivity_times_mean_free_path_along_worst_axis_1e-16_ohm_m2": 383}, "structure": {"cell": {"a": 14.789, "b": 3.549, "c": 5.836, "beta": 97.87}, "sites": [["Cu", "2a", 0, 0, 0], ["Cu", "2a", 0.0982, 0, 0.4067], ["Mn", "2a", 0.3647, 0, 0.0756], ["Mn", "2a", 0.7016, 0, 0.997], ["S", "2a", 0.1187, 0, 0.7919], ["S", "2a", 0.2389, 0, 0.2725], ["S", "2a", 0.5066, 0, 0.2791], ["S", "2a", 0.8491, 0, 0.8208]], "relaxed_in": "r²SCAN", "starting_structure": "a calculated one from the Alexandria database"}, "ground_state": {"method": "r²SCAN", "program": "dft", "energy_above_hull_meV_per_atom": 92, "magnetic_order": "antiferromagnetic"}, "notes_on_the_results": {"notes": ["The plasma frequency is 2.27 eV along b, 1.54 at 4° from the normal to the bc plane and 0.59 at 4° from c, with a root mean square of 1.62. On their own k-mesh, these sums have 0.32 states per eV and atom at the Fermi level.", "The resistivity times λ is 26.4 × 10⁻¹⁶ Ω m² along b, 47.9 at 3° from a and 383 at 3° from the normal to the ab plane, with a harmonic mean of 48.8.", "The remaining notes are on the crystal's structure and ground state.", "The crystal's relaxation began in space group P1 with 8 atoms in the primitive cell, and ended within 0.03 Å of the higher symmetry of space group Cm."]}, "run_times": {"this_property": ["r²SCAN single point with band energies, 7 runs (16 atoms, 336 k-points, spin-polarised): from 73 s (bands at 418 k-points) to 2.8 min (bands at 348 k-points) on 16 vCPUs, summing to 15 min.", "BoltzTraP2, band interpolation and Boltzmann transport, 3 runs (16 atoms, 14 bands): from 3 s (134 irreducible k-points) to 7 s (1,042 irreducible k-points) on 4 vCPUs (Intel Xeon), summing to 13 s.", "Together these used 4.1 vCPU-hours."]}}